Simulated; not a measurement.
{"formula": "TiGa", "space_group": "P4/mmm", "property": "phonon spectrum", "method": {"name": "harmonic phonons by finite displacements in r²SCAN", "program": "The DFT code for the forces and phonopy 4.13 for the interpolation, with our own scripts for the force constants and sums", "known_error": "In our tests on crystals that r²SCAN makes metals without moments, the entropy at 298 K was typically 2% from the measured one and at worst 13% too low (13 crystals), the highest optical frequency at Γ, without any longitudinal shift, typically 4% and at worst 14% (14), and the zone's boundary wasn't tested."}, "notes": ["The force constants are from frozen waves at 10 distinct wavevectors, on a superlattice that is at least 11 Å across.", "The electrons are smeared by 0.15 eV, which weakens any anomaly that comes from the Fermi surface.", "The sums over the modes are given whether or not the crystal survives to each temperature, and leave out anharmonicity, thermal expansion and the electrons' part.", "The k-points can move a metal's low modes far: in our tests a denser mesh raised one by half in one metal, and made a large imaginary one real in another.", "An instability that the Fermi surface causes between the calculated wavevectors could be missed, as could a weak one to a uniform strain.", "The Debye temperature is that of a Debye spectrum with the same mean frequency, and can lie far from the usual one, which rests on the sound waves.", "The dispersion's lines are in the reciprocal axes of the conventional cell, and run from Γ up to the wave that doubles the primitive cell. A point with * is interpolated, which is least sure for the lowest branches, and can make a real mode imaginary."], "values": {"has_imaginary_modes": false, "highest_frequency_cm-1": 331, "optical_frequencies_at_gamma_cm-1": [202, 202, 271], "frequencies_at_zone_boundary_cm-1": {"R": [94, 136, 163, 170, 274, 302], "Z": [131, 131, 177, 177, 181, 192], "X": [139, 154, 181, 187, 246, 293], "M": [170, 170, 194, 294, 331, 331], "A": [176, 176, 184, 196, 295, 295]}, "dispersion_cm-1": {"(ζ, 0, 0)": {"ζ = 0": [0, 0, 0, 202, 202, 271], "ζ = 1/8*": [35, 65, 79, 198, 211, 271], "ζ = 1/4*": [74, 122, 142, 186, 236, 268], "ζ = 3/8*": [113, 166, 170, 174, 257, 274], "ζ = 1/2": [139, 154, 181, 187, 246, 293]}, "(ζ, ζ, 0)": {"ζ = 0": [0, 0, 0, 202, 202, 271], "ζ = 1/8*": [59, 90, 108, 197, 217, 272], "ζ = 1/4": [123, 157, 170, 229, 258, 271], "ζ = 3/8*": [161, 172, 188, 282, 302, 308], "ζ = 1/2": [170, 170, 194, 294, 331, 331]}, "(0, 0, ζ)": {"ζ = 0": [0, 0, 0, 202, 202, 271], "ζ = 1/8*": [45, 45, 60, 200, 200, 265], "ζ = 1/4*": [86, 86, 111, 192, 192, 247], "ζ = 3/8*": [118, 118, 152, 183, 183, 219], "ζ = 1/2": [131, 131, 177, 177, 181, 192]}}, "density_of_states": {"bin_width_cm-1": 20, "percent_of_modes": [0, 0, 1, 1, 5, 6, 8, 10, 17, 11, 5, 6, 8, 11, 8, 3, 0]}, "mean_frequency_cm-1": 195, "mean_frequency_by_element_cm-1": {"Ti": 226, "Ga": 165}, "debye_temperature_of_the_mean_frequency_K": 375, "widest_gap_cm-1": 0, "zero_point_energy_meV_per_atom": 36.3, "vibrational_free_energy_meV_per_atom": {"50 K": 36, "100 K": 34, "200 K": 19, "298 K": -6, "600 K": -126, "1000 K": -343}, "vibrational_entropy_J_per_K_mol_atoms": {"50 K": 1.6, "100 K": 7.8, "200 K": 20.1, "298 K": 28.9, "600 K": 45.7, "1000 K": 58.2}, "isochoric_heat_capacity_J_per_K_mol_atoms": {"50 K": 4.6, "100 K": 13.7, "200 K": 21.0, "298 K": 23.0, "600 K": 24.4, "1000 K": 24.8}, "isochoric_specific_heat_at_298_K_J_per_g_K": 0.392, "mean_on_site_force_constant_N_per_m": {"Ti": 155, "Ga": 121}, "rms_displacement_along_one_axis_at_298_K_Å": {"Ti": 0.072, "Ga": 0.075}, "rms_displacement_along_one_axis_at_0_K_Å": {"Ti": 0.042, "Ga": 0.04}, "rms_displacement_by_axis_at_298_K_Å": {"Ti": {"c": 0.074, "perpendicular to c": 0.07}, "Ga": {"c": 0.066, "perpendicular to c": 0.079}}}, "structure": {"cell": {"a": 2.795, "c": 3.95}, "sites": [["Ti", "1a", 0, 0, 0], ["Ga", "1d", 0.5, 0.5, 0.5]], "relaxed_in": "r²SCAN", "starting_structure": "a calculated one from the Materials Project"}, "ground_state": {"method": "r²SCAN", "program": "dft", "energy_above_hull_meV_per_atom": 0, "magnetic_order": "none"}, "notes_on_the_results": {"notes": ["The zone's boundary is listed only where a wave doubles the cell. The softest mode there has 67% of its kinetic energy on Ga and 33% on Ti. Ga moves furthest.", "The spectrum has no gap wider than 6 cm⁻¹."]}, "run_times": {"this_property": ["r²SCAN single point (2 atoms, 6,912 k-points): 15 s on 4 vCPUs (AMD EPYC).", "r²SCAN single point, 16 runs: from 16 s (2 atoms, 6,912 k-points) to 57 s (8 atoms, 1,728 k-points) on 16 vCPUs (AMD EPYC), summing to 7.4 min.", "phonopy, phonon spectrum and thermal properties from given force constants (2 atoms): 1 s on 4 vCPUs (AMD EPYC).", "phonopy, phonon density of states from given force constants (2 atoms): 1 s on 4 vCPUs (AMD EPYC).", "phonopy, phonon dispersion from given force constants (2 atoms): 1 s on 4 vCPUs (AMD EPYC).", "Together these used 2.0 vCPU-hours."]}}